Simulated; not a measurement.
{"formula": "TiRuRhSn", "space_group": "F-43m", "property": "Mössbauer parameters", "of": {"nucleus": "99Ru"}, "method": {"name": "r²SCAN", "program": "dft", "known_error": "In our tests its isomer shifts missed 11 measured ones by 0.06 mm/s on average, of a range of 1.9."}, "notes": ["The parameters are for atoms at rest. Velocities are for the γ ray of 89.4 keV.", "The hyperfine field rests on the calculated magnetic order, leaves out its orbital and dipolar parts, which can be as large, and isn't given as a value. In our tests on two oxides, with parallel spins, it was 0.9 and 2.9 times the measured one.", "The isomer shift is against Ru metal, from the density at the nucleus by a straight line that is fitted to the measured shifts of 11 sites. Four of those are complex ions, which we calculated in salts of our own choice.", "The values leave out spin–orbit coupling.", "The remaining notes are on the crystal's structure and ground state.", "The magnetic orders were compared without spin–orbit coupling, which is strong on Ru and Rh, and can change which is lowest.", "r²SCAN can give a metal moments that are too large, or that the real one lacks, and can choose the wrong order."], "caution": "The crystal's structure or ground state is in some doubt; see the notes after the results.", "values": {"sites": {"Ru": {"isomer_shift_mm_per_s": -0.48, "quadrupole_coupling_mm_per_s": 0, "contact_hyperfine_field_T": null}}}, "structure": {"cell": {"a": 6.289}, "sites": [["Ti", "4a", 0, 0, 0], ["Ru", "4c", 0.25, 0.25, 0.25], ["Rh", "4d", 0.75, 0.75, 0.75], ["Sn", "4b", 0.5, 0.5, 0.5]], "relaxed_in": "r²SCAN", "starting_structure": "a calculated one from the Alexandria database"}, "ground_state": {"method": "r²SCAN", "program": "dft", "energy_above_hull_meV_per_atom": 76, "magnetic_order": "ferromagnetic", "kind_of_order_is_decided_in_this_method": false}, "notes_on_the_results": {"notes": ["At Ru the calculation gives a contact hyperfine field of +22.8 T, counted as positive along the crystal's net spin moment.", "By Löwdin's projections, Ru's d orbitals hold 7.59 electrons. These counts move charge from anions to cations, so they compare only between sites with like neighbours, and to about 0.03 electron.", "The remaining notes are on the crystal's structure and ground state.", "The search of magnetic orders also led to another form, with space group I-4m2 and 15.45 Å³ per atom, which is 30 meV per atom lower, and which the energy above the hull doesn't count."]}, "run_times": {"this_property": ["r²SCAN single point with electric field gradients (4 atoms, 25×25×25 k-mesh, spin-polarised): 27 s on 16 vCPUs (AMD EPYC).", "r²SCAN single point with electric field gradients (4 atoms, 18×18×18 k-mesh, spin-polarised): 49 s on 4 vCPUs (AMD EPYC).", "r²SCAN single point (4 atoms, 3,456 k-points, spin-polarised): 52 s on 4 vCPUs (Intel Xeon).", "Together these used 14 vCPU-minutes."]}}